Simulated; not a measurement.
{"step": "Al(N(CH3)2)Cl* → AlCl* + N(CH3)2*", "face": "RhAl(110)", "about": "Part of a network of reactions for the thermal atomic layer deposition of RhAl on itself. The slab was cut from the crystal at rev-vdW-DF2's lattice (a = 2.990 Å), and is 6.4 Å thick, with its lowest 50% of atoms held and Al and Rh outermost. In rev-vdW-DF2 it had the lowest surface energy of 8 endings of 5 low-index faces that aren't polar, each in its smallest cell, at chemical potentials midway between those of the film's equilibria with its two neighbouring solids. In rev-vdW-DF2's tests of this slab with Cl, CO and an adatom, a finer k-mesh than the energies' moved an energy of adsorption by up to 0.04 eV (2.3%), a wider cell (where the site was the same) by 0.009 eV (0.5%), and more held layers by 0.06 eV (3.7%), where the percentages are of those energies' mean size.", "method": "Plane-wave PAW DFT in our DFT code. rev-vdW-DF2 made the structures and vibrations, from starts that learned potentials proposed, and r²SCAN+rVV10, optB88-vdW and RPBE are single points on those structures. optB88-vdW is close kin to rev-vdW-DF2, so their agreement shows little, and RPBE has no dispersion, so it binds large fragments too weakly. A star marks what is adsorbed. Each fragment is alone in its cell on a clean face, where a film that grows is crowded and rough. Energies are electronic, with no zero-point energy unless they say so. The slab is Al32Rh32, with its lowest 32 atoms held, in a cell of 1.01 nm² by 22.5 Å, with a dipole correction. Its k-mesh is 2×2 shifted for structures and 3×3 for energies, which are extrapolated from a Gaussian smearing of 0.2 eV. Each energy had a search for lower electronic states. rev-vdW-DF2's also tested for a magnet, and the other methods have spin only where it found one. Wavenumbers are with the slab held still, so by the reduced mass the stretch of a bond to one of its atoms is too low, by up to about half where that atom is much the lighter. Reactants and products are each at their lowest found, and apart, from runs that aren't among those timed here. Atoms count as bonded within 1.22 times the sum of their covalent radii plus 0.1 Å, and hollows of different stacking aren't told apart.", "search": "The learned potential PET-MAD began 18 scans and 40 guesses with the bonds half made, and refined the lowest, which it also tried at 24 other places. Another learned potential climbed from 32 copies of the lowest tops. DFT tried 1 of the lowest paths, and a lower one may exist. Moves between sites and conformers are taken to be faster than the step. One calculator jumped between all these structures, which is the likely cause of any warning on its trajectory's energy.", "known_errors": ["Against 15 barriers of small molecules on Ru, Rh, Ir and NiAl, derived from measurements (three are those of functionals that match molecular beams, one of them RPBE), the mean absolute error was 0.41 eV (46% of the mean size) in rev-vdW-DF2, 0.50 (55%) in r²SCAN+rVV10, 0.35 (39%) in optB88-vdW and 0.16 (18%) in RPBE. On average rev-vdW-DF2 put the 7 from the gas 0.56 eV (77%) too low, the 5 splittings on the surface 0.29 eV (31%) too low and the 3 recombinations 0.28 eV (22%) too high. In rev-vdW-DF2, 29 differences between them of over 0.2 eV (0.87 on average) were 58% off, and 86% had the right sign. So rev-vdW-DF2 missed our pass mark (0.2 eV and 25%, with differences under 50% off and 85% right in sign). RPBE met it. Trends between faces are barely tested. No measured case had a halogen, a precursor or a large ligand, or was on Mo or a silicide.", "In all 26 whole reactions that were checked against tabulated enthalpies (of metal halides, carbonyls and RuO₄), all four methods put the way from the gaseous precursor to the film too far uphill, by a mean 1.6 to 1.9 eV a molecule (47% to 57% of the mean size). Their spread doesn't show this error, and how it's shared among the steps is unknown.", "A random 162 steps were searched again on PET-MAD alone, about three times as hard and from another seed. In rev-vdW-DF2 its top was over 0.1 eV lower (about 14% of a typical barrier) in 24, and that much higher in 11. Only 10 of the lower ones were converged saddles that lead to the products, and those were at most 0.5 eV lower.", "As a test of the program alone, VASP made r²SCAN+rVV10 single points on the same structures for 1099 steps of smaller fragments without spin. Its barriers differed from our DFT code's by a mean 0.004 eV (0.6% of their mean size), and by at most 0.03."], "outcome": "The top is a saddle that was converged on DFT's forces, with a negative curvature along its mode. DFT relaxations from its two sides gave the structures before and after it. Those could stop at 0.05 eV/Å, so either may be a shelf and no true minimum.", "top_above_the_reactants_eV": {"rev-vdW-DF2": 0.7, "r²SCAN+rVV10": 0.65, "optB88-vdW": 0.76, "RPBE": 0.82, "range": "0.17 eV, 23% of their mean size (0.11 eV without RPBE)"}, "reaction_energy_eV": {"rev-vdW-DF2": 0.48, "r²SCAN+rVV10": 0.41, "optB88-vdW": 0.56, "RPBE": 0.56, "range": "0.15 eV, 30% of their mean size (0.15 eV without RPBE)", "signs": "agree"}, "rates": {"about": "By transition-state theory, at kT/h over the highest in free energy of the top and the two sides, with no tunnelling, diffusion or count of equivalent paths. Where two fragments meet, a constant is per site, and is to be multiplied by both coverages. The adsorbate's atoms vibrate harmonically on a rigid slab, with imaginary modes and those under 50 cm⁻¹ raised to that, which understates the entropy of what is loosely bound.", "°C": [200, 300, 400], "forward": {"rev-vdW-DF2_zero_point_change_to_the_top_eV": -0.04, "rev-vdW-DF2_prefactor_over_the_top_at_300_°C_per_s": "2.8e+12", "log10_rate_constant_per_s": {"rev-vdW-DF2": [5.4, 6.6, 7.5], "r²SCAN+rVV10": [6.0, 7.1, 7.9], "optB88-vdW": [4.7, 6.1, 7.1], "RPBE": [4.1, 5.6, 6.6], "range": [1.9, 1.5, 1.3], "range_without_RPBE": [1.3, 1.0, 0.8]}}, "backward": {"rev-vdW-DF2_zero_point_change_to_the_top_eV": -0.01, "rev-vdW-DF2_prefactor_over_the_top_at_300_°C_per_s": "3.4e+12", "log10_rate_constant_per_s": {"rev-vdW-DF2": [10.2, 10.6, 10.9], "r²SCAN+rVV10": [10.1, 10.5, 10.9], "optB88-vdW": [10.4, 10.8, 11.1], "RPBE": [9.8, 10.3, 10.6], "range": [0.6, 0.5, 0.5], "range_without_RPBE": [0.3, 0.3, 0.2]}}}, "in_rev-vdW-DF2": {"apart": {"Al(N(CH3)2)Cl*": "Al to 2 Al and 2 Rh; N to 1 Al", "AlCl*": "Al to 2 Al and 2 Rh", "N(CH3)2*": "N to 1 Al and 1 Rh"}, "along_the_path": {"before": {"eV_against_the_top_on_the_structures_mesh": -0.73, "parting_Al1–N6_Å": 1.94, "bonded": "Al to 2 Al and 2 Rh; N to 1 Al"}, "top": {"eV_against_the_top_on_the_structures_mesh": 0.0, "parting_Al1–N6_Å": 2.67, "bonded": "Al to 2 Al and 2 Rh; N to 1 Al"}, "after": {"eV_against_the_top_on_the_structures_mesh": -0.17, "parting_Al1–N6_Å": 3.38, "bonded": "Al to 2 Al and 2 Rh; N to 1 Al and 1 Rh"}}, "at_the_top": {"bonds_to_the_slab_Å": {"Al1–Rh(s)": [2.44, 2.47], "Al1–Al(s)": [2.67, 2.98], "N6–Al(s)": [1.96]}, "own_bonds_Å": {"C2–N6": 1.47, "N6–C7": 1.47, "Al1–Cl11": 2.12}, "bader_charge_e": 0.3, "bader_charges_e": {"Al1": 1.77, "C2": 0.3, "N6": -1.3, "C7": 0.29, "Cl11": -0.81}, "work_function_eV": {"clean": 5.05, "with_it": 4.86}, "d_band_centre_of_the_bonded_atoms_when_clean_eV": -1.61, "largest_move_of_a_slab_atom_Å": 0.13, "wavenumbers_cm-1": "160i 51 68 93 145 153 178 192 231 248 260 292 322 478 544 889 1004 1061 1093 1113 1186 1374 1383 1397 1419 1428 1449 2788 2893 2905 2950 2955 2967", "structure_Å": "Al1 0.00 0.00 1.83; C2 3.03 -0.13 2.78; H3 4.10 -0.33 2.93; H4 2.53 -0.12 3.77; H5 2.92 0.88 2.36; N6 2.41 -1.14 1.91; C7 2.41 -2.42 2.64; H8 1.77 -2.35 3.54; H9 2.01 -3.24 2.01; H10 3.42 -2.70 2.96; Cl11 -0.28 0.08 3.93; Al(s) -1.90 1.34 -0.02; Al(s) 1.68 -1.12 0.08; Rh(s) -0.97 -1.11 -0.12; Rh(s) 0.71 1.31 -0.14"}}, "run_times": ["a search for a fragment's poses with the learned potential PET-MAD (75 atoms): 414 s on 16 vCPUs (AMD EPYC).", "a search for a step's saddles with the learned potential PET-MAD (75 atoms): 457 s on 16 vCPUs (Intel Xeon).", "rev-vdW-DF2 search for a saddle and its ends in our DFT code, with the learned potential PET-MAD choosing the steps (75 atoms): 309 s on 16 vCPUs (Intel Xeon).", "rev-vdW-DF2 relaxation of a slab in our DFT code (64 atoms): 21 s on 16 vCPUs (AMD EPYC).", "rev-vdW-DF2 single point on a slab in our DFT code, with a search for lower electronic states, 3 runs (64 to 75 atoms): 12 to 358 s each on 16 vCPUs (AMD EPYC, Intel Xeon).", "r²SCAN+rVV10 single point on a slab in our DFT code, with a search for lower electronic states, 2 runs (64 to 75 atoms): 55 to 211 s each on 16 vCPUs (AMD EPYC).", "optB88-vdW single point on a slab in our DFT code, with a search for lower electronic states, 2 runs (64 to 75 atoms): 19 to 104 s each on 16 vCPUs (AMD EPYC, Intel Xeon).", "RPBE single point on a slab in our DFT code, with a search for lower electronic states, 2 runs (64 to 75 atoms): 16 to 26 s each on 16 vCPUs (AMD EPYC).", "searches for saddles and their ends with a learned potential, and not DFT (75 atoms): 22 s on one shared H100.", "rev-vdW-DF2 force constants of an adsorbate by finite differences in our DFT code, 2 runs (75 atoms): 229 to 302 s each on 16 vCPUs (AMD EPYC)."]}